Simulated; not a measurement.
{"formula": "SnO2", "space_group": "Pa-3", "property": "surface energy and band edges", "of": {"face": "(1 1 0)", "termination": "O, with Sn2O2 at 0.65 Å beneath it as cut"}, "method": {"name": "r²SCAN on a slab, with HSE06 for the band edges that are marked so", "program": "dft", "known_error": "In our tests on ten faces, ionisation energies were on average 0.4 eV off in HSE06 and 0.8 in r²SCAN, and up to 1.1 and 1.7 too low (MgO), and seven faces' affinities 0.3 and 0.4 eV off on average, and up to 0.9 and 1.2; the surface energy is untested."}, "notes": ["The band edges are the crystal's own, and leave out the face's states in the gap.", "The cut breaks 16.3 Sn–O (2.08 Å) bonds per nm², for the two new faces together.", "The slab is bare and stoichiometric. A learned potential (PET-OMat) chose its cut and starting positions, from which r²SCAN relaxed it, with its middle held. A reconstruction may have been missed.", "The values leave out spin–orbit coupling.", "The remaining notes are on the crystal's structure and ground state.", "The gap of an oxide of Zn, Cd, In or tetravalent Sn in r²SCAN is often half the real one."], "structure": {"cell": {"a": 5.101}, "sites": [["Sn", "4a", 0, 0, 0], ["O", "8c", 0.3397, 0.3397, 0.3397]], "relaxed_in": "r²SCAN", "starting_structure": "a calculated one from the Materials Project", "slab": {"atoms": 60, "thickness_A": 18.0, "surface_cell": {"a": 5.1, "b": 7.21, "gamma": 90.0}}}, "values": {"surface_energy_J_per_m2": 1.69, "ionisation_energy_eV": 7.52, "electron_affinity_eV": 5.93, "ionisation_energy_hse06_eV": 8.3, "electron_affinity_hse06_eV": 5.73, "gap_at_face_eV": 0.85, "filled_surface_states_above_valence_top_eV": 0.75, "tensile_surface_stress_averaged_over_directions_N_per_m": 2.0, "outer_atoms_move_out_from_slab_middle_A": {"O": 0.12}}, "measured": ["Measured on SnO2 (P42/mnm): electron affinity 4.8 eV.", "Measured on SnO2 (phase not stated): electron affinity 4.3 eV (conduction band minimum relative to vacuum).", "Measured on SnO2 (P42/mnm): ionisation energy 7.9 eV.", "Measured on SnO2 (P42/mnm): ionisation energy 7.9 eV (valence band maximum relative to vacuum).", "Measured on SnO2 (P42/mnm): ionisation energy 8.6 eV."], "ground_state": {"method": "r²SCAN", "program": "dft", "energy_above_hull_meV_per_atom": 99, "magnetic_order": "none"}, "notes_on_the_results": {"notes": ["The remaining notes are on the crystal's structure and ground state.", "The crystal lies 99 meV per atom above another structure of this formula, one from the Materials Project in space group P4_2/mnm."]}, "run_times": {"this_property": ["The learned potential PET-OMat, first guess at the structure, which DFT may not use (12 atoms): 9 s on 4 vCPUs (Intel Xeon).", "The learned potential PET-OMat, screening and relaxations of candidate slabs, 3 runs (at most 128 atoms): from 55 s (1 face) to 3.9 min (9 faces) on 16 vCPUs, summing to 6.2 min.", "r²SCAN relaxation in a fixed cell (48 atoms, 9 k-points, cell with vacuum, 6 steps): 62 s on 4 vCPUs (Intel Xeon Platinum 8488C).", "r²SCAN relaxation in a fixed cell, 5 runs (cell with vacuum): from 12 s (24 atoms, 16 k-points, 5 steps) to 33 s (60 atoms, 12 k-points, 5 steps) on 16 vCPUs (AMD EPYC), summing to 1.8 min.", "r²SCAN single point, 11 runs: from 4 s (12 atoms, 81 k-points) to 38 s (36 atoms, 12 k-points, cell with vacuum) on 4 vCPUs (AMD EPYC), summing to 3.6 min.", "r²SCAN single point, 2 runs (cell with vacuum): 12 s (72 atoms, 9 k-points) and 40 s (60 atoms, 24 k-points) on 16 vCPUs (AMD EPYC).", "r²SCAN single point with band energies, 3 runs (cell with vacuum): from 15 s (72 atoms, 9 k-points, bands at 8 k-points) to 60 s (60 atoms, 24 k-points, bands at 22 k-points) on 16 vCPUs (AMD EPYC), summing to 1.8 min.", "r²SCAN single point with band energies, 2 runs (12 atoms, bands at 1 k-point): 5 s (5×5×5 k-mesh) and 5 s (54 k-points) on 4 vCPUs (AMD EPYC).", "HSE06 single point with band energies (12 atoms, 5×5×5 k-mesh, bands at 1 k-point): 12 s on 16 vCPUs (AMD EPYC).", "HSE06 single point, 3 runs (cell with vacuum): from 24 s (24 atoms, 9 k-points) to 72 s (36 atoms, 12 k-points) on 16 vCPUs (AMD EPYC), summing to 2.2 min.", "Together these used 3.8 vCPU-hours.", "These runs were for 3 cuts of its faces together."]}}